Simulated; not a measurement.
{"material": "amorphous In₁₉Si₁₇Se₆₄", "nominal_atomic_percent": {"In": 19.0, "Se": 64.0, "Si": 17.0}, "how_its_cells_were_made": "A learned potential (a NEP) cooled 6 melts of about 100 atoms (starting temperature 1200 K) at 0.7 K/ps, under 0.3 GPa, and another, PET-MAD, annealed them. VASP, in r²SCAN+rVV10 without spin, then relaxed each glass's atoms and volume at 0 K. The melts were cooled under a load, which was chosen to bring six trial glasses near their measured densities. So fast a quench leaves more disorder than a real glass has, and the composition may really crystallise or unmix.", "cell": "Number 6 of 6. One cell's values scatter about the glass's.", "atoms_in_the_cell": {"In": 20, "Se": 65, "Si": 17}, "structure": {"method": "A learned potential's quench, last relaxed in r²SCAN+rVV10 by our DFT code.", "cubic_cell_side_angstrom": 14.34, "positions_angstrom": {"In": [[13.63, 7.22, 7.97], [0.12, 12.17, 9.75], [7.68, 8.45, 2.47], [10.93, 8.3, 3.93], [10.53, 1.99, 13.69], [4.52, 5.42, 12.15], [13.22, 6.35, 11.9], [3.16, 0.16, 1.22], [7.47, 12.27, 0.63], [8.5, 8.42, 10.61], [12.55, 12.93, 3.72], [5.31, 4.98, 6.11], [10.02, 6.67, 0.55], [8.83, 5.51, 3.79], [10.66, 1.53, 7.88], [8.16, 5.15, 12.0], [13.46, 9.78, 13.39], [1.23, 4.92, 9.84], [1.09, 3.44, 5.62], [1.95, 3.94, 14.19]], "Se": [[6.62, 10.45, 10.44], [10.72, 12.73, 14.28], [7.93, 6.11, 9.47], [14.31, 5.92, 14.33], [9.89, 9.76, 8.89], [1.23, 12.85, 7.39], [7.53, 5.96, 1.57], [13.31, 7.66, 5.18], [10.2, 1.96, 3.81], [8.14, 4.3, 5.99], [11.4, 0.73, 11.52], [6.6, 13.43, 12.84], [12.13, 3.5, 7.01], [8.03, 7.6, 13.0], [13.27, 10.61, 1.54], [5.26, 13.37, 2.37], [3.58, 2.56, 5.26], [4.71, 5.61, 3.69], [12.43, 11.33, 11.27], [4.98, 4.16, 8.55], [0.66, 7.44, 10.32], [3.61, 6.24, 0.22], [3.92, 2.81, 1.35], [10.52, 4.61, 13.14], [11.83, 0.49, 1.21], [1.63, 9.15, 13.16], [13.18, 4.01, 10.67], [0.02, 13.3, 13.36], [4.75, 10.06, 4.49], [8.46, 7.94, 4.92], [11.24, 5.76, 2.82], [0.8, 10.98, 4.59], [10.03, 9.22, 1.6], [8.61, 13.19, 9.74], [5.58, 7.47, 7.07], [9.28, 10.94, 13.06], [9.8, 3.17, 9.75], [6.72, 1.64, 3.76], [1.62, 7.96, 2.54], [6.26, 3.63, 12.57], [0.56, 0.49, 10.81], [6.01, 10.0, 1.08], [0.96, 1.81, 8.81], [4.5, 7.42, 10.59], [2.65, 3.64, 11.55], [4.0, 10.83, 8.06], [1.13, 4.41, 3.2], [11.23, 6.61, 8.76], [3.52, 0.59, 13.01], [1.29, 5.45, 7.29], [12.31, 13.74, 8.06], [11.57, 8.08, 12.8], [8.86, 12.98, 2.71], [8.46, 0.65, 6.86], [8.19, 1.81, 0.52], [7.51, 11.08, 6.58], [13.93, 9.86, 7.93], [14.02, 2.66, 13.99], [4.16, 0.14, 9.58], [11.35, 10.7, 5.2], [14.09, 1.23, 5.32], [4.65, 13.65, 6.04], [2.34, 11.6, 11.07], [2.58, 11.38, 1.44], [0.88, 0.2, 2.39]], "Si": [[3.52, 13.06, 7.93], [1.66, 7.45, 0.27], [11.55, 4.4, 9.01], [5.63, 6.31, 8.97], [13.4, 9.87, 5.7], [3.31, 3.84, 3.39], [7.89, 12.1, 11.62], [8.55, 0.92, 2.55], [8.12, 11.16, 8.79], [14.21, 0.44, 7.38], [12.18, 13.24, 12.57], [0.93, 10.11, 2.46], [5.27, 11.46, 6.27], [2.68, 13.82, 11.23], [4.59, 11.21, 2.51], [8.38, 2.15, 5.21], [14.02, 0.66, 0.56]]}}, "density": {"method": "The volume that VASP's r²SCAN+rVV10 gave after the learned potential's quench.", "known_error": "It was about 4% under the measured density in 32 chalcogenide glasses and films.", "g_per_cm3": 4.45}, "thermal_conductivity": {"method": "Calculated by the harmonic theory of Allen and Feldman, in r²SCAN+rVV10 without spin, by our plane-wave PAW DFT code. That relaxed the cell's atoms again at its volume, to 0.003 eV/Å, and found its force constants by perturbation theory, at 300 eV and Γ. They were interpolated to 4×4×4 wavevectors, with the long-ranged forces of the Born charges. A mode's diffusivity sums its couplings to the others by the heat flux, and we gave that sum's delta function a Gaussian's standard deviation of 0.45 meV, which is four spacings of the lower half of the modes. The modes have Bose–Einstein statistics, and the structure is frozen at every temperature. Anharmonicity, the long free paths of sound waves, any electrons' heat and a film's interfaces are left out.", "known_error": "It usually reads low, and it failed its check on changes. For about 35 chalcogenide glasses and films at room temperature, it gave a median of about 0.75 of the measured value, and 0.6 to 1.15 for eight in ten. Most bulk selenides read about 0.7, as did Ge₂Sb₂Te₅, the best-measured film, while one laboratory's films and two Te-rich glasses mostly read high. It followed the changes among bulk Ge–Ga–Se glasses, but among like tellurides it did worse than assuming none. Other temperatures are unchecked, and many such glasses soften or crystallise below 600 K.", "at_300_k_w_per_m_k": 0.17, "along_x_y_and_z_at_300_k_w_per_m_k": [0.154, 0.154, 0.203], "by_temperature_w_per_m_k": {"100 K": 0.146, "150 K": 0.159, "200 K": 0.165, "250 K": 0.168, "300 K": 0.17, "400 K": 0.173, "500 K": 0.174, "600 K": 0.174}}, "dielectric_response": {"method": "Perturbation theory in r²SCAN+rVV10 by our DFT code, on one shifted k-point, with the ions' part from the harmonic modes at Γ. One soft mode can dominate that part in a cell.", "known_error": "These weren't checked against measurements, and defect levels in a quenched cell's gap can inflate them. In 99 chalcogenide cells the electronic constant was a median 6% above that of a method in VASP, and the static one 9%.", "electronic_dielectric_constant": 6.41, "static_dielectric_constant": 13.0, "mean_born_charges_e": {"In": 2.86, "Se": -1.52, "Si": 2.43}}, "run_times": ["r²SCAN+rVV10 relaxation, perturbation theory with a field and Allen–Feldman sums in our DFT code (102 atoms): 964 s on 16 vCPUs (AMD EPYC)."]}